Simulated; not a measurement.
{"formula": "Cs2NaAl3F12", "space_group": "R-3m", "property": "Seebeck coefficient against doping and temperature", "of": {"carriers": "electrons"}, "method": {"name": "Boltzmann equation at a constant relaxation time, on HSE06's bands with spin–orbit coupling, as our own script fitted them to its levels and r²SCAN's", "program": "The DFT code and BoltzTraP2 26.3.1", "known_error": "In our only tests with gaps over 1 eV in r²SCAN, on three oxides and TiCoSb, whose gaps reach 2.2 eV, it fell short of all 14 measured coefficients, typically by a third."}, "notes": ["BoltzTraP2 interpolated the bands from 45 k-points that symmetry leaves distinct, and misses further points near the edges by about 2 meV.", "Each mass is that of one parabolic band with as many electrons and the same conductivity or Seebeck coefficient.", "The values without an axis are for grains of all orientations side by side.", "While one sign of carrier conducts, the coefficient depends on how the relaxation time changes with energy, and not on its length. The second set of values has scattering in proportion to the density of states, which in doped crystals missed measurements by more, nearly always falling short, and sometimes had the wrong sign.", "The highest power factor is sought among the dopings of 10¹⁷ to 10²¹ per cm³ that give the coefficient the carriers' own sign, and leave the Fermi level within 0.5 eV of the gap.", "Doping only moves the Fermi level in the static crystal's bands, which is crude at 10²¹ per cm³. Phonon drag and polarons are left out, and whether the crystal can be so doped or so heated isn't calculated.", "The remaining notes are on the crystal's structure and ground state.", "The gap of a halide in r²SCAN is typically 25 to 35% too narrow, by our tests."], "caution": "Some of these results are doubtful; see the notes after them.", "structure": {"cell": {"a": 7.026, "c": 18.229}, "sites": [["Cs", "6c", 0, 0, 0.3785], ["Na", "3a", 0, 0, 0], ["Al", "9d", 0.5, 0, 0.5], ["F", "18h", 0.1251, 0.8749, 0.173], ["F", "18h", 0.1545, 0.8455, 0.9295]], "relaxed_in": "r²SCAN", "starting_structure": "a measured one from the Crystallography Open Database"}, "values": {"net_doping_per_cm3": [1e+18, 1e+19, 1e+20, 1e+21], "seebeck_coefficient_microvolt_per_K": {"300 K": [-402, -211, -68, null], "600 K": [-492, -296, -122, null], "900 K": [-545, -348, -164, null]}, "seebeck_coefficient_with_scattering_by_density_of_states_microvolt_per_K": {"300 K": [-353, -169, -45, null], "600 K": [-444, -251, -88, null], "900 K": [-496, -300, -123, null]}, "seebeck_coefficient_by_axis_microvolt_per_K": {"a": {"300 K": [-402, -211, -68, null], "600 K": [-492, -296, -123, null], "900 K": [-545, -348, -164, null]}, "c": {"300 K": [-402, -212, -68, null], "600 K": [-492, -296, -122, null], "900 K": [-545, -348, -164, null]}}, "conductivity_over_relaxation_time_1e18_per_ohm_m_s": {"300 K": [0.057, 0.56, 5.5, null], "600 K": [0.055, 0.55, 5.4, null], "900 K": [0.054, 0.54, 5.3, null]}, "conductivity_over_relaxation_time_by_axis_1e18_per_ohm_m_s": {"a": {"300 K": [0.057, 0.57, 5.5, null], "600 K": [0.056, 0.56, 5.5, null], "900 K": [0.055, 0.55, 5.4, null]}, "c": {"300 K": [0.055, 0.55, 5.4, null], "600 K": [0.054, 0.54, 5.3, null], "900 K": [0.053, 0.53, 5.2, null]}}, "fermi_level_above_the_conduction_band_bottom_eV": {"300 K": [-0.06, 0.01, 0.15, null], "600 K": [-0.17, -0.04, 0.14, null], "900 K": [-0.3, -0.11, 0.11, null]}, "conductivity_mass_in_electron_masses": {"300 K": [0.5, 0.5, 0.51, null], "600 K": [0.51, 0.51, 0.52, null], "900 K": [0.52, 0.52, 0.53, null]}, "seebeck_mass_in_electron_masses": {"300 K": [0.49, 0.49, 0.5, null], "600 K": [0.49, 0.49, 0.5, null], "900 K": [0.5, 0.5, 0.5, null]}, "highest_power_factor_over_relaxation_time_1e10_W_per_m_K2_s": {"300 K": 2.9, "600 K": 8.2, "900 K": 15}, "doping_at_that_power_factor_per_cm3": {"300 K": 3e+19, "600 K": 9e+19, "900 K": 1e+20}, "seebeck_coefficient_at_that_power_factor_microvolt_per_K": {"300 K": -129, "600 K": -132, "900 K": -138}, "gap_of_these_bands_eV": 9.45}, "ground_state": {"method": "r²SCAN", "program": "dft", "energy_above_hull_meV_per_atom": 0, "magnetic_order": "none"}, "notes_on_the_results": {"notes": ["The bands are r²SCAN's, corrected by a fit to HSE06's own levels at 34 k-points. Near the edges the fit misses a point that is left out of it by about 2 meV, on average.", "The bands have a gap of 9.45 eV, against a gap of 8.15 eV in r²SCAN with spin–orbit coupling.", "Within 0.3 eV of their bottom, the conduction bands have minima at Γ (one valley).", "A null Seebeck coefficient at one doping is where the Fermi level would lie over 0.5 eV beyond the gap, which wasn't calculated."]}, "run_times": {"this_property": ["r²SCAN+SOC single point with band energies, 6 runs (18 atoms, 50 k-points): from 6 s (bands at 3 k-points) to 26 s (bands at 51 k-points) on 16 vCPUs (AMD EPYC), summing to 72 s.", "Gaussian-process model of a hybrid's correction to the bands, 3 runs: 1 to 2 s each on 4 vCPUs (AMD EPYC), summing to 4 s.", "HSE06+SOC single point with band energies, 2 runs (18 atoms, 16 k-points, light settings): 84 s (bands at 12 k-points) and 2.1 min (bands at 18 k-points) on 16 vCPUs (AMD EPYC).", "BoltzTraP2, band interpolation and Boltzmann transport (18 atoms, 16 bands, 45 irreducible k-points): 5 s on 4 vCPUs (AMD EPYC).", "BoltzTraP2, band interpolation and search for valleys (18 atoms, 16 bands, 45 irreducible k-points): 3 s on 4 vCPUs (AMD EPYC).", "Together these used 76 vCPU-minutes."]}}